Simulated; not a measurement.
{"formula": "La3SnSb", "space_group": "Cmmm", "property": "optical response and colour of a metal", "method": {"name": "r²SCAN+rVV10", "program": "dft", "known_error": "In our tests on 21 metals, its reflectance near 633 nm missed the measured one by 4 percentage points in the median, but by 19 to 28 in copper, TiN and AuAl₂, and in an earlier test by 38 in VN."}, "notes": ["The spectrum is that of independent particles, without local fields or spin–orbit coupling. The free electrons' damping isn't calculated, but taken as 0.1 eV. The transitions between bands are smeared by 0.1 eV, and their lifetimes, which would smooth peaks and dips, are left out.", "A reflectance is a flat surface's at normal incidence, and the colour is that of its mirror reflection in daylight. They and ε are means over polarisations. The film is free-standing and has that mean ε, and the sunlight is AM1.5G. The sphere is far smaller than the wavelength, and a value for a range is a mean over photon energy.", "r²SCAN+rVV10 misplaces the f levels of La, so the transitions from or to them are unreliable.", "The lowest plasmon is taken as the first energy at which ε₁ rises through zero with an ε₂ under 2, or under 5 if that zero is sharp. The strongest peak of energy loss can lie far higher. Over 8 eV ε₁ often grazes zero, so the plasmon can be many eV wide, and another zero could have counted. Its energy hasn't been tested against measurement."], "structure": {"cell": {"a": 12.107, "b": 12.323, "c": 4.443}, "sites": [["La", "4e", 0.25, 0.25, 0], ["La", "4h", 0.1553, 0, 0.5], ["La", "4j", 0, 0.3464, 0.5], ["Sn", "4g", 0.3536, 0, 0], ["Sb", "4i", 0, 0.1493, 0]], "relaxed_in": "r²SCAN+rVV10", "starting_structure": "a calculated one, made by putting other elements into a structure from the Materials Project or the Crystallography Open Database and relaxing it with the learned potential PET-OMat"}, "values": {"unscreened_plasma_energy_of_free_electrons_eV": 1.36, "least_unscreened_plasma_energy_over_polarisations_eV": 1.06, "polarisation_of_plasmon_and_onset": "along c", "lowest_plasmon_eV": 12.45, "interband_onset_eV": null, "reflectance_percent": {"450 nm": 42, "550 nm": 45, "633 nm": 45, "650 nm": 46}, "permittivity_at_633_nm": {"ε1": 3.8, "ε2": 15}, "interband_ε2": {"0.5 eV": 59, "0.75 eV": 31, "1 eV": 19, "1.25 eV": 16, "1.5 eV": 17, "2 eV": 15, "3 eV": 12, "5 eV": 8.2}, "colour_CIELAB": {"L*": 72, "a*": 0, "b*": 3, "C*": 3}, "sunlight_absorbed_by_an_opaque_piece_percent": 53, "daylight_through_a_10_nm_film_percent": 31, "width_of_hyperbolic_range_eV": 0.0, "absorption_of_a_small_sphere_in_water_um2_per_um3": {"400 to 700 nm": 16, "700 to 1350 nm": 6.5}, "mean_interband_ε2_from_800_to_2500_nm": 25}, "ground_state": {"method": "r²SCAN+rVV10", "program": "dft", "energy_above_hull_meV_per_atom": 21, "magnetic_order": "none"}, "notes_on_the_results": {"notes": ["The free electrons' plasma energy is 1.36 eV (1.1 along a, 1.2 along b and 1.7 along c). The plasmon is given for light polarised along c, where the crystal conducts best. That polarisation's ε₁ first rises through zero at 0.12 eV, but with an ε₂ of 177 that is too damped to count as a plasmon. The lowest zero that is sharp, or has little loss, is the plasmon at 12.45 eV.", "For light polarised along c, the ε₂ of the transitions between bands is already over 1 at 0.3 eV, the lowest energy that is looked at, so no onset is given. A clear window, in which it stays under 1 just above the plasmon, is looked for only where the plasmon lies under 5 eV.", "The absorption of a small sphere of it in water has no strong, clear peak between 0.5 and 5 eV, but rises to 57 μm² per μm³ by 5 eV. The sphere's plasmon needs ε₁ near −3.5 and a small ε₂.", "From 3.21 eV to 4.03 eV, ε₁ is negative for one polarisation and positive for another, and that is the widest of several such stretches. But to count as hyperbolic it has to be larger in size than ε₂ in both, and no such range is 0.05 eV wide. Within that stretch it comes nearest at 3.39 eV, where ε is −1.7 + 12i along a, 1.7 + 11i along b and 0.97 + 12i along c."]}, "run_times": {"this_property": ["r²SCAN+rVV10 single point with independent-particle optics (10 atoms, 180 k-points, 45-point k-mesh for the optics, 225 bands, k·p interpolation between the k-points): 2.9 min on 4 vCPUs (AMD EPYC)."]}}